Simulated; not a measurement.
{"formula": "PbCd3(CO3)4", "space_group": "R32", "property": "electric field gradients and quadrupole couplings", "method": {"name": "r²SCAN", "program": "dft", "known_error": "In our tests on 74 crystals, 83 quadrupole couplings of various elements lay typically 10% from the measured ones, and within 25% four times in five, though small ones can be far off."}, "notes": ["The gradients are for atoms at rest. Vzz is the tensor's principal value of largest size. A coupling is the size of eQVzz/h, for the isotope's tabulated quadrupole moment Q (Stone, IAEA, INDC(NDS)-0833, 2021). A site's number counts its element's sites in the structure's order.", "Spin–orbit coupling is left out, which can move the gradients at and beside Pb. In our tests it moved some heavy elements' by next to nothing, and Bi's in Bi₂Se₃ by over half.", "We haven't compared a gradient at Pb with measurement, so the known error doesn't cover it.", "The remaining notes are on the crystal's structure and ground state.", "The gap in r²SCAN is typically 20 to 30% too narrow, by our tests.", "With spin–orbit coupling a gap in r²SCAN is usually too narrow, so it needn't be nearer the real one than the gap without."], "caution": "Some of these results are doubtful; see the notes after them.", "values": {"sites": {"Pb": {"Vzz_1e21_V_per_m2": -8.2, "asymmetry": 0.0}, "Cd": {"Vzz_1e21_V_per_m2": -1.83, "asymmetry": 0.32}, "C1": {"Vzz_1e21_V_per_m2": 2.96, "asymmetry": 0.0}, "C2": {"Vzz_1e21_V_per_m2": 2.88, "asymmetry": 0.0}, "O1": {"Vzz_1e21_V_per_m2": 12.1, "asymmetry": 0.94, "Vzz_axis": "at right angles to c (towards a neighbouring C)", "isotope": "17O", "quadrupole_coupling_size_MHz": 7.46, "highest_NQR_line_MHz": 1.99}, "O2": {"Vzz_1e21_V_per_m2": -12.8, "asymmetry": 0.94, "Vzz_axis": "at 90° to its shortest bond (to C)", "isotope": "17O", "quadrupole_coupling_size_MHz": 7.9, "highest_NQR_line_MHz": 2.11}, "O3": {"Vzz_1e21_V_per_m2": 12.2, "asymmetry": 0.99, "isotope": "17O", "quadrupole_coupling_size_MHz": 7.55, "highest_NQR_line_MHz": 2.0}}}, "structure": {"cell": {"a": 10.088, "c": 8.502}, "sites": [["Pb", "3a", 0, 0, 0], ["Cd", "9d", 0.5307, 0, 0], ["C", "3b", 0, 0, 0.5], ["C", "9e", 0.4669, 0, 0.5], ["O", "9e", 0.5946, 0, 0.5], ["O", "9e", 0.8724, 0, 0.5], ["O", "18f", 0.0075, 0.2058, 0.8208]], "relaxed_in": "r²SCAN", "starting_structure": "a calculated one from the Alexandria database"}, "ground_state": {"method": "r²SCAN", "program": "dft", "energy_above_hull_meV_per_atom": 23, "magnetic_order": "none"}, "notes_on_the_results": {"notes": ["By Löwdin's projections, O1's p orbital along the axis of Vzz holds 1.46 electrons, and the two across it 1.76 each on average; O2's p orbital along the axis of Vzz holds 1.85 electrons, and the two across it 1.57 each on average; O3's p orbital along the axis of Vzz holds 1.45 electrons, and the two across it 1.74 each on average. These counts move charge from anions to cations, so they compare only between sites with like neighbours, and to about 0.03 electron. In our tests such counts followed large changes of a gradient, but not always those of about 10%.", "Where the asymmetry is near 1, Vzz's sign and axis say little."]}, "run_times": {"this_property": ["r²SCAN single point with electric field gradients (20 atoms, 160 k-points): 29 s on 4 vCPUs (Intel Xeon).", "r²SCAN single point (20 atoms, 160 k-points): 49 s on 4 vCPUs (Intel Xeon).", "Together these used 5.2 vCPU-minutes."]}}